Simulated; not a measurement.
{"formula": "VCrFeGe", "space_group": "F-43m", "property": "optical response and colour of a metal", "method": {"name": "r²SCAN", "program": "dft", "known_error": "In our tests on 21 metals, its reflectance near 633 nm missed the measured one by 4 percentage points in the median, but by 19 to 28 in copper, TiN and AuAl₂, and in an earlier test by 38 in VN."}, "notes": ["The spectrum is that of independent particles, without local fields or spin–orbit coupling. The free electrons' damping isn't calculated, but taken as 0.1 eV. The transitions between bands are smeared by 0.1 eV, and their lifetimes, which would smooth peaks and dips, are left out.", "A reflectance is a flat surface's at normal incidence, and the colour is that of its mirror reflection in daylight. They and ε are means over polarisations. The film is free-standing and has that mean ε, and the sunlight is AM1.5G. The sphere is far smaller than the wavelength, and a value for a range is a mean over photon energy. The dip is the lowest clear local minimum from 390 to 750 nm, and its place is only rough.", "These are the figures of the magnetic order that is given, and can change much with that order. The plasma energy and colour can be far off if the moments are false.", "The lowest plasmon is taken as the first energy at which ε₁ rises through zero with an ε₂ under 2, or under 5 if that zero is sharp. The strongest peak of energy loss can lie far higher. Over 8 eV ε₁ often grazes zero, so the plasmon can be many eV wide, and another zero could have counted. Its energy hasn't been tested against measurement.", "The remaining notes are on the crystal's structure and ground state.", "r²SCAN puts the magnetic metals Cr, Fe and Co too low in energy beside many of their compounds, so one that has been made can seem unstable, most of all where that element is among its competing phases.", "r²SCAN can give a metal moments that are too large, or that the real one lacks, and can choose the wrong order."], "values": {"unscreened_plasma_energy_of_free_electrons_eV": 2.73, "lowest_plasmon_eV": 9.14, "interband_onset_eV": null, "reflectance_percent": {"450 nm": 59, "550 nm": 60, "633 nm": 56, "650 nm": 55}, "permittivity_at_633_nm": {"ε1": 31, "ε2": 28}, "dip_in_reflectance": {"wavelength_nm": 460, "reflectance_percent": 58}, "interband_ε2": {"0.5 eV": 16, "0.75 eV": 22, "1 eV": 30, "1.25 eV": 18, "1.5 eV": 15, "2 eV": 31, "3 eV": 34, "5 eV": 11}, "colour_CIELAB": {"L*": 82, "a*": -3, "b*": 0, "C*": 3}, "sunlight_absorbed_by_an_opaque_piece_percent": 45, "daylight_through_a_10_nm_film_percent": 10, "absorption_of_a_small_sphere_in_water_um2_per_um3": {"400 to 700 nm": 6.0, "700 to 1350 nm": 2.8}, "mean_interband_ε2_from_800_to_2500_nm": 21}, "structure": {"cell": {"a": 5.764}, "sites": [["V", "4a", 0, 0, 0], ["Cr", "4c", 0.25, 0.25, 0.25], ["Fe", "4d", 0.75, 0.75, 0.75], ["Ge", "4b", 0.5, 0.5, 0.5]], "relaxed_in": "r²SCAN", "starting_structure": "a calculated one from the Open Quantum Materials Database"}, "ground_state": {"method": "r²SCAN", "program": "dft", "energy_above_hull_meV_per_atom": 146, "magnetic_order": "ferrimagnetic"}, "notes_on_the_results": {"notes": ["The mean ε₁ first rises through zero at 0.42 eV, but with an ε₂ of 25 that is too damped to count as a plasmon. The lowest zero that is sharp, or has little loss, is the plasmon at 9.14 eV.", "Up to 8 eV, the mean ε₂ of the transitions between bands has local peaks of 31 at 1.0 eV and 45 at 2.4 eV. It is already over 1 at 0.3 eV, the lowest energy that is looked at, so no onset is given. A clear window, in which it stays under 1 just above the plasmon, is looked for only where the plasmon lies under 5 eV.", "Between 0.5 and 5 eV, a small sphere of it in water absorbs with its most prominent peak at 1.16 eV, where its cross-section for each volume is 3.4 μm² per μm³ and ε is 15 + 21i. By 5 eV that cross-section has risen further, to 50. The sphere's plasmon needs ε₁ near −3.5 and a small ε₂."]}, "run_times": {"this_property": ["r²SCAN single point with independent-particle optics (4 atoms, 16×16×16 k-mesh, 61 bands, k·p interpolation between the k-points, spin-polarised): 2.2 min on 4 vCPUs (Intel Xeon)."]}}